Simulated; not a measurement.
{"formula": "MnRh2Ir", "space_group": "I-4m2", "property": "altermagnetism and spin splitting", "method": {"name": "r²SCAN", "program": "dft", "known_error": "Its classing of a given order agreed with a second analysis for all 137 antiferromagnets in our tests, so it is as sure as the calculated order and structure."}, "notes": ["The values leave out spin–orbit coupling.", "The remaining notes are on the crystal's structure and ground state.", "r²SCAN can give a metal moments that are too large, or that the real one lacks, and can choose the wrong order."], "values": {"is_altermagnet": false, "largest_spin_moment_within_a_sphere_μB": 3.69}, "structure": {"cell": {"a": 3.805, "c": 7.627}, "sites": [["Mn", "2a", 0, 0, 0], ["Rh", "2b", 0, 0, 0.5], ["Rh", "2c", 0, 0.5, 0.25], ["Ir", "2d", 0, 0.5, 0.75]], "relaxed_in": "r²SCAN", "starting_structure": "a calculated one from the Alexandria database"}, "ground_state": {"method": "r²SCAN", "program": "dft", "energy_above_hull_meV_per_atom": 15, "magnetic_order": "antiferromagnetic"}, "notes_on_the_results": {"notes": ["In the calculated order, spins are parallel out to 3.81 Å, and opposed in all of the Mn–Mn pairs at 4.67 Å and in none at 5.38 Å. The real crystal's pattern can be another.", "It isn't an altermagnet, since a translation takes one spin's atoms to the other's, which makes the two spins' bands the same at every k-point. None of the orders that were searched is one."]}}